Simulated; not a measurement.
{"formula": "TlBa2LaCu2O7", "space_group": "Pmm2", "property": "relaxed structure and formation energy", "method": {"name": "r²SCAN", "program": "dft", "known_error": "On oxides and halides in our tests, it missed measured formation enthalpies by 0.07 eV per atom and volumes by 1% on average. Its competing phases and elements may have used any of our builds. Put on one zero, their energies agreed within 0.13 meV per atom in nine of ten, but about one magnetic run in fifty ended in another state."}, "notes": ["A learned potential took the relaxation's first steps, and DFT finished it. No distortion of lower symmetry was looked for, except any that an order of spins or orbitals brings, so the crystal may be unstable against one.", "The values with spin–orbit coupling rest on a further run, with no atom moved and the spins started along c. All the others leave it out.", "The hull is built from a list of measured and predicted phases of these elements, in the same method. Most of those were relaxed by a learned potential and then loosely by DFT, which in a few left the potential's cell as it was.", "In our tests the cohesive energies of 22 transition metals missed by 0.4 eV per atom on average, and a compound carries its elements' errors in proportion.", "Without spin–orbit coupling, which lowers free atoms of Tl, Pb, Bi and Po, the cohesive energy is too high.", "A label such as O1 counts that element's sites, in the structure's order.", "Our list of phases has no other structure of this formula, so none was compared.", "The relaxed crystal is itself among the listed phases, one from the Materials Project.", "r²SCAN binds monovalent Cu in oxides too weakly against divalent Cu and the metal, by about 0.1 eV for each Cu atom in our test against measurement. So it makes Cu₂O unstable against CuO and Cu, though the real one is stable.", "Its gap is called direct or indirect in the zone of the magnetic cell, which is twice as large as the crystal's primitive cell and folds its bands.", "r²SCAN can choose the wrong magnetic order, or give one to a crystal that really has none."], "caution": "Some of these results are doubtful; see the notes after them.", "structure": {"cell": {"a": 3.906, "b": 12.648, "c": 3.933}, "sites": [["Tl", "1a", 0, 0, 0], ["Ba", "2h", 0.5, 0.2039, 0.4414], ["La", "1d", 0.5, 0.5, 0.4418], ["Cu", "2g", 0, 0.3603, 0.9411], ["O", "1c", 0.5, 0, 0.3226], ["O", "2g", 0, 0.1654, 0.9241], ["O", "2g", 0, 0.3746, 0.441], ["O", "2h", 0.5, 0.3754, 0.9426]], "relaxed_in": "r²SCAN", "before_relaxation": {"source": "a calculated one from the Materials Project", "space_group": "Pmm2", "cell": {"a": 3.946, "b": 12.854, "c": 3.975}, "sites": [["Tl", "1a", 0, 0, 0], ["Ba", "2h", 0.5, 0.204, 0.4343], ["La", "1d", 0.5, 0.5, 0.4306], ["Cu", "2g", 0, 0.3598, 0.9306], ["O", "1c", 0.5, 0, 0.316], ["O", "2g", 0, 0.1657, 0.9211], ["O", "2g", 0, 0.3767, 0.4306], ["O", "2h", 0.5, 0.3775, 0.932]]}}, "values": {"formation_energy_eV_per_atom": -2.046, "energy_above_hull_meV_per_atom": 0, "cohesive_energy_eV_per_atom": 4.95, "band_gap_eV": 0.38, "gap_is_direct": false, "least_direct_gap_eV": 0.79, "density_g_per_cm3": 7.32, "volume_Å3_per_atom": 14.95, "magnetic_order": "antiferromagnetic", "kind_of_order_is_decided_in_this_method": true, "net_moment_μB_per_formula_unit": 0.0, "formation_energy_with_spin_orbit_eV_per_atom": -2.041, "band_gap_with_spin_orbit_eV": 0.37, "dimensions_of_bonding": 3, "is_polar": true, "nearest_neighbours_Å": {"Cu–O": 1.96, "Tl–O": 2.11, "La–O": 2.52, "Ba–O": 2.62}, "neighbours": {"Tl": "4 O (2 at 2.11 and 2 at 2.33 Å) [TlO₄, with angles of 94, 114 and 164°]", "Ba": "9 O at 2.62 to 2.93 Å", "La": "8 O at 2.52 Å [LaO₈ cube]", "Cu": "5 O (4 at 1.96 to 1.98 and 1 at 2.47 Å) [CuO₅ square pyramid]", "O1": "2 Tl at 2.33 Å (114° apart) and 2 Ba at 2.62 Å", "O2": "1 Tl at 2.11 Å, 1 Cu at 2.47 Å (Tl–O–Cu 170°) and 4 Ba (2 at 2.77 and 2 at 2.86 Å)", "O3 and O4": "2 Cu at 1.96 to 1.98 Å (169° apart), 2 La at 2.52 Å and 2 Ba at 2.91 to 2.93 Å"}, "shortest_distances_of_other_pairs_Å": {"La–Cu": 3.29, "Ba–Cu": 3.4, "Cu–Cu": 3.53, "Tl–Ba": 3.67, "Ba–La": 3.74, "Tl–Tl": 3.91, "Ba–Ba": 3.91, "La–La": 3.91}, "lowest_mixture_of_other_formulas": [{"formula": "Ba2LaCu4O8", "space_group": "Cmmm", "share_of_atoms": 0.462, "formation_energy_eV_per_atom": -1.875, "structure_is_by_analogy": true}, {"formula": "Tl2Ba2O5", "space_group": "Pnma", "share_of_atoms": 0.277, "formation_energy_eV_per_atom": -1.769, "structure_is_from": "the Materials Project"}, {"formula": "BaLa2CuO5", "space_group": "P4/mbm", "share_of_atoms": 0.208, "formation_energy_eV_per_atom": -2.884, "structure_is_from": "our own calculations"}, {"formula": "BaCuO2", "space_group": "Cmcm", "share_of_atoms": 0.031, "formation_energy_eV_per_atom": -1.864, "structure_is_from": "the Materials Project"}, {"formula": "Tl2O", "space_group": "R-3m", "share_of_atoms": 0.023, "formation_energy_eV_per_atom": -0.664, "structure_is_from": "the Materials Project"}], "energy_above_that_mixture_meV_per_atom": -19}, "notes_on_the_results": {"notes": ["Through its 4 O, Tl shares edges with 4 Ba, and corners with 2 Tl (Tl–O–Tl 114°), 4 Ba and 2 Cu. Through its 9 O, Ba shares faces with 4 Ba, 1 La and 4 Cu, edges with 2 Tl, and corners with 2 Tl, 5 Ba and 4 La. Through its 8 O, La shares faces with 2 Ba, edges with 4 La and 8 Cu, and corners with 8 Ba. Through its 5 O, Cu shares faces with 4 Ba, edges with 4 La, and corners with 1 Tl and 4 Cu (Cu–O–Cu 169°).", "The formation energy is relative to hcp Tl, bcc Ba, double hcp La, fcc Cu and O₂ molecules.", "Without a U, the gap in r²SCAN of a compound with moments on an open d shell can be several times too narrow."]}, "run_times": {"relaxation_and_ground_state": ["r²SCAN single point, 7 runs (13 atoms): from 11 s (96 k-points, light settings) to 53 s (50 k-points, spin-polarised) on 4 vCPUs, summing to 4.0 min.", "r²SCAN single point, 19 runs (spin-polarised): from 7 s (26 atoms, 48 k-points, light settings) to 96 s (13 atoms, 480 k-points) on 16 vCPUs, summing to 9.1 min.", "r²SCAN relaxation, 4 runs (spin-polarised): from 25 s (13 atoms, 196 k-points, 6 steps) to 65 s (13 atoms, 196 k-points, 5 steps) on 16 vCPUs, summing to 2.8 min.", "r²SCAN single point with band energies, 3 runs (26 atoms, spin-polarised): from 18 s (32 k-points, bands at 10 k-points) to 2.5 min (100 k-points, bands at 80 k-points) on 16 vCPUs, summing to 4.0 min.", "r²SCAN+SOC single point with band energies (26 atoms, 32 k-points, bands at 10 k-points): 88 s on 16 vCPUs (Intel Xeon).", "Together these used 4.9 vCPU-hours."]}}